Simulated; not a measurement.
{"formula": "Ba4FeGa2S6F4", "space_group": "Pnma", "property": "electric field gradients and quadrupole couplings", "method": {"name": "r²SCAN", "program": "dft", "known_error": "In our tests on 74 crystals, none a known magnet or with a U, 83 quadrupole couplings lay typically 10% from the measured ones, but small ones can be far off, and in four salts with nearly degenerate d orbitals Fe's Mössbauer splittings were mostly 1.6 to 3 times too large."}, "notes": ["The gradients are for atoms at rest. Vzz is the tensor's principal value of largest size. A coupling is the size of eQVzz/h, for the isotope's tabulated quadrupole moment Q (Stone, IAEA, INDC(NDS)-0833, 2021). A site's number counts its element's sites in the structure's order.", "The gradients are those of the magnetic state, whose order, uneven filling of the orbitals or slight distortion can give a site a gradient or an asymmetry that the structure's symmetry forbids. Where it makes a site's atoms differ, the largest is given. An NQR line leaves out the hyperfine field of that order, which would split it.", "The remaining notes are on the crystal's structure and ground state.", "r²SCAN can choose the wrong magnetic order, or give one to a crystal that really has none."], "caution": "Some of these results are doubtful; see the notes after them.", "structure": {"cell": {"a": 12.661, "b": 18.922, "c": 6.113}, "sites": [["Ba", "8d", 0.002, 0.0785, 0.2431], ["Ba", "8d", 0.2482, 0.0785, 0.733], ["Fe", "4c", 0.375, 0.25, 0.9974], ["Ga", "4c", 0.0484, 0.25, 0.8634], ["Ga", "4c", 0.2025, 0.25, 0.3607], ["S", "4c", 0.0295, 0.25, 0.2408], ["S", "4c", 0.2208, 0.25, 0.7381], ["S", "8d", 0.0232, 0.6513, 0.2748], ["S", "8d", 0.2266, 0.6514, 0.7204], ["F", "8d", 0.1247, 0.501, 0.4902], ["F", "8d", 0.1255, 0.0019, 0.9902]], "relaxed_in": "r²SCAN", "starting_structure": "a measured one from the Crystallography Open Database"}, "values": {"sites": {"Ba1": {"Vzz_1e21_V_per_m2": -4.72, "asymmetry": 0.89, "isotope": "137Ba", "quadrupole_coupling_size_MHz": 26.9, "highest_NQR_line_MHz": 15.1}, "Ba2": {"Vzz_1e21_V_per_m2": -4.58, "asymmetry": 0.89, "isotope": "137Ba", "quadrupole_coupling_size_MHz": 26.1, "highest_NQR_line_MHz": 14.7}, "Fe": {"Vzz_1e21_V_per_m2": 17.2, "asymmetry": 0.18}, "Ga1": {"Vzz_1e21_V_per_m2": -4.32, "asymmetry": 0.27, "Vzz_axis": "along b", "isotope": "69Ga", "quadrupole_coupling_size_MHz": 17.9, "highest_NQR_line_MHz": 9.04}, "Ga2": {"Vzz_1e21_V_per_m2": -4.19, "asymmetry": 0.32, "Vzz_axis": "along b", "isotope": "69Ga", "quadrupole_coupling_size_MHz": 17.3, "highest_NQR_line_MHz": 8.81}, "S1": {"Vzz_1e21_V_per_m2": -11.1, "asymmetry": 0.43, "isotope": "33S", "quadrupole_coupling_size_MHz": 18.6, "highest_NQR_line_MHz": 9.57}, "S2": {"Vzz_1e21_V_per_m2": -11.0, "asymmetry": 0.47, "isotope": "33S", "quadrupole_coupling_size_MHz": 18.5, "highest_NQR_line_MHz": 9.6}, "S3": {"Vzz_1e21_V_per_m2": -7.89, "asymmetry": 0.93, "isotope": "33S", "quadrupole_coupling_size_MHz": 13.2, "highest_NQR_line_MHz": 7.51}, "S4": {"Vzz_1e21_V_per_m2": -7.99, "asymmetry": 0.93, "isotope": "33S", "quadrupole_coupling_size_MHz": 13.4, "highest_NQR_line_MHz": 7.61}, "F1": {"Vzz_1e21_V_per_m2": -0.6, "asymmetry": 0.23}, "F2": {"Vzz_1e21_V_per_m2": -0.51, "asymmetry": 0.24}}}, "ground_state": {"method": "r²SCAN", "program": "dft", "energy_above_hull_meV_per_atom": 0, "magnetic_order": "ferromagnetic", "kind_of_order_is_decided_in_this_method": false}, "notes_on_the_results": {"notes": ["By Löwdin's projections, Ga1's p orbital along the axis of Vzz holds 0.61 electrons, and the two across it 0.57 each on average; Ga2's p orbital along the axis of Vzz holds 0.61 electrons, and the two across it 0.57 each on average. These counts move charge from anions to cations, so they compare only between sites with like neighbours, and to about 0.03 electron. In our tests an imbalance of under 0.2 electron followed the gradient poorly.", "Where the asymmetry is near 1, Vzz's sign and axis say little.", "The remaining notes are on the crystal's structure and ground state.", "The magnetic order is undecided, since the lowest states are too close to rank with confidence.", "Without a U, the gap in r²SCAN of a compound with moments on an open d shell can be several times too narrow."]}, "run_times": {"this_property": ["r²SCAN single point with electric field gradients (68 atoms, 24 k-points, spin-polarised): 4.7 min on 16 vCPUs (AMD EPYC).", "r²SCAN single point (68 atoms, 24 k-points, spin-polarised): 6.4 min on 16 vCPUs (AMD EPYC).", "Together these used 2.9 vCPU-hours."]}}